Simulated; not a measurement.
{"formula": "KCdInBr6", "space_group": "P-31c", "property": "Bader charges", "method": {"name": "r²SCAN+rVV10, with Bader's analysis of the density", "program": "our DFT code", "known_error": "In our tests on over 100 crystals, our DFT code's and VASP's mean charges of an element differed by 0.01 e in the median, and by about 0.3 e at most, in perchlorates, where our DFT code's match a calculation with all the electrons."}, "notes": ["A Bader charge is not an oxidation state: in a salt it's usually smaller, and in an alloy it also counts how the atoms share the space.", "Our own script averages the atoms' charges, and gives any maximum of the density on a bond between two like atoms of a non-metal or metalloid to those atoms.", "The remaining notes are on the crystal's structure and ground state.", "The gap of a halide in r²SCAN+rVV10 is typically 25 to 35% too narrow, by our tests."], "structure": {"cell": {"a": 7.035, "c": 13.909}, "sites": [["K", "2b", 0, 0, 0], ["Cd", "2c", "1/3", "2/3", 0.25], ["In", "2d", "2/3", "1/3", 0.25], ["Br", "12i", 0.0087, 0.3729, 0.6369]], "relaxed_in": "r²SCAN+rVV10", "starting_structure": "a calculated one from the Alexandria database"}, "values": {"mean_charges_e": {"K": 0.86, "Cd": 1.1, "In": 1.55, "Br": -0.58}, "mean_basin_volumes_Å3": {"K": 22.0, "Cd": 17.0, "In": 15.2, "Br": 39.7}}, "ground_state": {"method": "r²SCAN+rVV10", "program": "our DFT code", "energy_above_hull_meV_per_atom": 20, "magnetic_order": "none"}, "run_times": {"this_property": ["Our DFT code, r²SCAN+rVV10 single point with Bader charges (18 atoms, 75 k-points): 15 s on 16 vCPUs (Intel Xeon)."]}}